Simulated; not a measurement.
{"formula": "PdCu3Au4", "space_group": "P4/mmm", "property": "Mössbauer parameters", "of": {"nucleus": "197Au"}, "method": {"name": "r²SCAN", "program": "dft", "known_error": "Those of linear gold(I) were 11 to 38% too small, and those of square-planar gold(III) up to 1.9 mm/s off, most of all where the measured one is near zero."}, "notes": ["Spin–orbit coupling is left out, which can move the gradients at and beside Au. In our tests it moved some heavy elements' by next to nothing, and Bi's in Bi₂Se₃ by over half."], "caution": "Some of these results are doubtful; see the notes after them.", "values": {"sites": {"Au1": {"isomer_shift_mm_per_s": null, "quadrupole_splitting_mm_per_s": 0.32, "Vzz_1e21_V_per_m2": 3.04, "asymmetry": 0, "Vzz_axis": "along c"}, "Au2": {"isomer_shift_mm_per_s": null, "quadrupole_splitting_mm_per_s": 0.57, "Vzz_1e21_V_per_m2": 5.4, "asymmetry": 0, "Vzz_axis": "along c"}}}, "structure": {"cell": {"a": 2.904, "c": 14.163}, "sites": [["Pd", "1a", 0, 0, 0], ["Cu", "1b", 0, 0, 0.5], ["Cu", "2g", 0, 0, 0.256], ["Au", "2h", 0.5, 0.5, 0.1365], ["Au", "2h", 0.5, 0.5, 0.3781]], "relaxed_in": "r²SCAN", "starting_structure": "a calculated one from the Materials Project"}, "ground_state": {"method": "r²SCAN", "program": "dft", "energy_above_hull_meV_per_atom": 10, "magnetic_order": "none"}, "notes_on_the_results": {"notes": ["The parameters are for atoms at rest. Velocities are for the γ ray of 77.3 keV. The splitting has the sign of eQVzz, for the ground level's tabulated quadrupole moment Q of +547 mb (Stone, IAEA, INDC(NDS)-0833, 2021). A site's number counts its element's sites in the structure's order.", "At Au1 the isomer shift comes out as +1.06 mm/s.", "At Au1, a coarser mesh of k-points changes the quadrupole splitting by 0.02 mm/s.", "At Au2 the isomer shift comes out as +1.47 mm/s.", "By Löwdin's projections in the DFT code, Au1's d orbitals hold 9.75 electrons, and dxy + dx²−y² − (dxz + dyz)/2 − dz² is 0.00, with z along the axis of Vzz; Au2's d orbitals hold 9.76 electrons, and dxy + dx²−y² − (dxz + dyz)/2 − dz² is −0.01, with z along the axis of Vzz. These counts move charge from anions to cations, so they compare only between sites with like neighbours, and to about 0.03 electron. A positive imbalance makes Vzz more positive, but uneven p orbitals, which aren't counted, often outweigh it.", "The isomer shift is against a source in Pt, from the density at the nucleus by a straight line that is fitted to the measured shifts of 12 sites. It misses those by nearly a fifth of their range, so the shift isn't given as a value."]}, "run_times": {"this_property": ["r²SCAN single point with electric field gradients (8 atoms, 3,136 k-points): 72 s on 4 vCPUs (Intel Xeon).", "r²SCAN single point with electric field gradients on a coarser k-mesh as a check (8 atoms, 1,452 k-points): 53 s on 4 vCPUs (Intel Xeon).", "r²SCAN single point (8 atoms, 864 k-points): 32 s on 4 vCPUs (AMD EPYC).", "Together these used 10 vCPU-minutes."]}}